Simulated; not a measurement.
{"formula": "BaPt2S3", "space_group": "P4_12_12", "property": "point defect", "of": {"defect": "Y on Ba's site"}, "method": {"name": "r²SCAN supercell at one k-point, searched from several starting structures in PBEsol, corrected for its size, and set against HSE06's band edges", "program": "VASP 6.6.1, with our DFT code for the band edges and the permittivity, and pydefect 0.10.1 for the correction"}, "notes": ["Charges from +1 to −1 were calculated, in a supercell of 48 atoms whose images lie 9.6 Å apart. There, at one mean-value k-point, away from Γ, VASP relaxed ten defect structures with PBEsol, and then, with r²SCAN, the best at each charge that the defect held. A relaxation stops, often at its first step in the second functional, once it is predicted to gain under 4 meV more in the first or 8 meV in the second, and that gain is counted. One that runs out of steps may have up to 50 meV left. The size correction (after Kumagai and Oba) uses a static permittivity of 13.5 to 17.0 by axis.", "Only the nearest neighbours are listed, so longer bonds may be left out.", "The remaining notes are on the crystal's structure and ground state.", "The gap in r²SCAN is typically 20 to 30% too narrow, by our tests."], "caution": "Some of these results are doubtful; see the notes after them.", "values": {"host_band_gap_eV": 2.07, "stable_charges": [1, 0], "transition_levels": [{"charges": "+1/0", "above_valence_band_eV": 2.02, "below_conduction_band_eV": 0.05, "kind": "shallow donor"}], "formation_energy_with_fermi_level_at_valence_band_top_eV": {"+1": 0.95, "0": 2.97}, "formation_energy_with_fermi_level_in_mid_gap_eV": 1.99, "growth_for_these_energies": {"favours_the_defect": "most", "chemical_potentials_from_elements_at_0_K_eV": {"Y": -4.64, "Ba": -3.77}, "in_equilibrium_with": ["elemental Pt", "solid PtS from the Materials Project", "solid BaY₂S₄ from the Materials Project"]}}, "structure": {"cell": {"a": 6.815, "c": 12.387}, "sites": [["Ba", "4a", 0.1768, 0.1768, 0], ["Pt", "8b", 0.0062, 0.25, 0.3749], ["S", "4a", 0.7444, 0.7444, 0], ["S", "8b", 0.165, 0.256, 0.7461]], "relaxed_in": "r²SCAN", "starting_structure": "a measured one from the Crystallography Open Database"}, "ground_state": {"method": "r²SCAN", "program": "our DFT code", "energy_above_hull_meV_per_atom": 0, "magnetic_order": "none"}, "notes_on_the_results": {"notes": ["Aligned by the mean electrostatic potential, HSE06's valence-band top lies 0.52 eV below r²SCAN's, and its conduction-band bottom 0.34 eV above r²SCAN's, whose gap is 1.21 eV with the supercell's settings. These values leave out spin–orbit coupling, which narrows the ground state's gap by 0.02 eV. Unless it is said below, a deep level stays put while those edges move, so its depth changes by that edge's shift.", "The level (+1/0) is shallow: no deeper state of its electron was found by a search that began in PBEsol, and a hydrogen-like model with a calculated band mass of 0.97 free-electron masses binds it by roughly 0.053 eV.", "At a charge of +1, it has 6 S at 2.85 to 3.10 Å and 2 Pt at 3.55 to 3.63 Å, where Ba had 6 S at 3.19 to 3.52 Å and 2 Pt at 3.52 Å, and 2 S atoms have moved 0.7 to 0.8 Å towards the defect's site.", "This method can miss carriers that trap themselves on low-spin Co in its oxides, so it may miss one on Pt here, and a shallow level may in truth be deep. At a charge of −1 the extra electrons spread widely from each of the search's usual starting structures that settled in PBEsol, whose conduction band lies too low. So four distorted starting structures were relaxed again at a k-point where that band lies 0.19 eV higher. None gave a settled structure with those electrons localised in the gap. A DX centre isn't ruled out.", "Another form of this crystal is 4 meV per atom lower, so this one may be unstable to a distortion that this supercell can't hold."], "on_the_method": {"known_error": "Twenty donors' levels were 0.15 eV from measured ones on average, but the seven deeper than 0.1 eV were 0.4 off and the worst 1.4; formation energies were 0.5 eV off for Schottky and Frenkel pairs, nearly all in halides, and a like calculation of neutral oxygen vacancies was 0.8 eV off."}}, "run_times": {"this_property": ["Our DFT code, r²SCAN single point (24 atoms, 16 k-points): 16 s on 4 vCPUs (AMD EPYC).", "Our DFT code, HSE06 single point with band energies (24 atoms, 32 k-points, bands at 3 k-points): 3.0 min on 32 vCPUs (AMD EPYC).", "Our DFT code, r²SCAN single point with band energies (24 atoms, 75 k-points, bands at 4 k-points): 16 s on 16 vCPUs (AMD EPYC).", "Our DFT code, r²SCAN DFPT Γ-point phonons, permittivity and Born charges with their ground state (24 atoms, 36 k-points, further k-points of its own for the field's response): 3.7 min on 16 vCPUs (AMD EPYC).", "pydefect, finite-size charge corrections, 9 runs: 3 s each on 4 vCPUs (AMD EPYC), summing to 27 s.", "Its runs, timed or not, include those on the perfect crystal, and any on an element, but not those behind its hull of competing phases."]}}